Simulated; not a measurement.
{"formula": "BaCu2O4", "space_group": "I4_1/a", "property": "Seebeck coefficient against doping and temperature", "of": {"carriers": "holes"}, "method": {"name": "Boltzmann equation at a constant relaxation time, on HSE06's bands with spin–orbit coupling", "program": "The DFT code and BoltzTraP2 26.3.1", "known_error": "In our only tests with gaps over 1 eV in r²SCAN, on three oxides and TiCoSb, whose gaps reach 2.2 eV, it fell short of all 14 measured coefficients, typically by a third. Our tests had bands that were fitted to HSE06's levels at fewer k-points."}, "notes": ["Each mass is that of one parabolic band with as many holes and the same conductivity or Seebeck coefficient.", "The values without an axis are for grains of all orientations side by side.", "While one sign of carrier conducts, the coefficient depends on how the relaxation time changes with energy, and not on its length. The second set of values has scattering in proportion to the density of states, which in doped crystals missed measurements by more, nearly always falling short, and sometimes had the wrong sign.", "Doping only moves the Fermi level in the static crystal's bands, which is crude at 10²¹ per cm³. Phonon drag and polarons are left out, and whether the crystal can be so doped or so heated isn't calculated.", "The remaining notes are on the crystal's structure and ground state.", "In our tests on oxides and fluorides of Cu or Ag that is beyond divalent, the gap in r²SCAN was typically 45 to 65% narrower than HSE06's, which may itself be too wide."], "caution": "Some of these results are doubtful; see the notes after them.", "values": {"net_doping_per_cm3": [1e+18, 1e+19, 1e+20, 1e+21], "seebeck_coefficient_microvolt_per_K": {"300 K": [755, 556, 359, 166], "600 K": [819, 620, 422, 225], "900 K": [860, 661, 463, 266]}, "seebeck_coefficient_with_scattering_by_density_of_states_microvolt_per_K": {"300 K": [704, 506, 309, 122], "600 K": [784, 586, 388, 192], "900 K": [835, 636, 438, 242]}, "seebeck_coefficient_by_axis_microvolt_per_K": {"a": {"300 K": [749, 550, 353, 160], "600 K": [822, 623, 425, 229], "900 K": [872, 673, 475, 279]}, "c": {"300 K": [760, 562, 364, 171], "600 K": [816, 618, 420, 221], "900 K": [848, 650, 451, 252]}}, "conductivity_over_relaxation_time_1e18_per_ohm_m_s": {"300 K": [0.0086, 0.086, 0.85, 7.6], "600 K": [0.0051, 0.051, 0.5, 4.6], "900 K": [0.0035, 0.035, 0.35, 3.3]}, "conductivity_over_relaxation_time_by_axis_1e18_per_ohm_m_s": {"a": {"300 K": [0.0063, 0.062, 0.62, 5.4], "600 K": [0.0036, 0.036, 0.36, 3.3], "900 K": [0.0026, 0.026, 0.26, 2.4]}, "c": {"300 K": [0.013, 0.13, 1.3, 12], "600 K": [0.008, 0.08, 0.79, 7.3], "900 K": [0.0054, 0.054, 0.53, 5.0]}}, "fermi_level_below_the_valence_band_top_eV": {"300 K": [-0.17, -0.11, -0.05, 0.02], "600 K": [-0.4, -0.28, -0.16, -0.04], "900 K": [-0.65, -0.47, -0.29, -0.11]}, "conductivity_mass_in_electron_masses": {"300 K": [3.3, 3.3, 3.3, 3.7], "600 K": [5.6, 5.6, 5.6, 6.1], "900 K": [8.0, 8.0, 8.1, 8.6]}, "seebeck_mass_in_electron_masses": {"300 K": [7.6, 7.6, 7.5, 7.1], "600 K": [6.2, 6.2, 6.2, 5.9], "900 K": [5.7, 5.7, 5.7, 5.5]}, "highest_power_factor_over_relaxation_time_1e10_W_per_m_K2_s": {"300 K": 21, "600 K": 23, "900 K": 23}, "doping_at_that_power_factor_per_cm3": {"300 K": 8e+20, "600 K": 1e+21, "900 K": 1e+21}, "seebeck_coefficient_at_that_power_factor_microvolt_per_K": {"300 K": 184, "600 K": 225, "900 K": 266}, "gap_of_these_bands_eV": 2.22}, "structure": {"origin_choice": 2, "cell": {"a": 6.27, "c": 9.456}, "sites": [["Ba", "4a", 0, 0.25, 0.125], ["Cu", "8d", 0, 0, 0.5], ["O", "16f", 0.1462, 0.0058, 0.6682]], "relaxed_in": "r²SCAN", "starting_structure": "a calculated one, made by putting other elements into a structure from the Materials Project or the Crystallography Open Database and relaxing it with the learned potential PET-OMat"}, "ground_state": {"method": "r²SCAN", "program": "dft", "energy_above_hull_meV_per_atom": 42, "magnetic_order": "none"}, "notes_on_the_results": {"notes": ["HSE06's levels were calculated at every k-point. A rough fit to them, from r²SCAN's bands, served only to choose the first of those k-points.", "The bands have a gap of 2.22 eV, against a gap of 1.01 eV in r²SCAN with spin–orbit coupling.", "Within 0.3 eV of their top, the valence bands have maxima at a point near k = (0.43, 0.05, 0) (4 valleys), at a point near k = (0, 0, 0.24) (2 valleys, 0.10 eV lower), at the zone-boundary point k = (0, 0, 1) (one valley, 0.15 eV lower), at a point near k = (0, 0, 0.52) (2 valleys, 0.20 eV lower) and further off at other points. Here k is in the reciprocal axes of the conventional cell. Valleys with a barrier of under 15 meV between them count as one. Where two bands cross, the interpolation can make the crossing look like a valley.", "The sums count the calculated bands' states within 1.2 eV of the band edges, with BoltzTraP2's limit on the Fermi function's argument (fd._FD_XMAX) set to 60. For the second set, our script finds the mean squared velocity at each energy in bins of 0.005 meV, on up to eight randomly shifted k-meshes.", "BoltzTraP2 interpolated the bands from 138 k-points that symmetry leaves distinct, and misses further points near the edges by about 2 meV. As a check, the sums were repeated with those further points in the interpolation, with other random shifts. That changes the given tables of Seebeck coefficients and conductivities by 2% or less, with a coefficient's size taken as at least 86 μV/K and at most 500.", "The highest power factor is sought among the dopings of 10¹⁷ to 10²¹ per cm³ that give the coefficient the carriers' own sign, and leave the Fermi level within 0.5 eV of the gap. At 600 and 900 K it is still rising at one of those limits.", "The remaining notes are on the crystal's structure and ground state.", "The crystal lies 42 meV per atom above another structure of this formula, one from our own calculations in space group Cmmm."]}, "run_times": {"this_property": ["r²SCAN+SOC single point with band energies, 7 runs (14 atoms, 4×4×4 k-mesh): from 10 s (bands at 12 k-points) to 30 s (bands at 90 k-points) on 16 vCPUs (AMD EPYC), summing to 2.2 min.", "Gaussian-process model of a hybrid's correction to the bands, 5 runs: 2 to 5 s each on 4 vCPUs (AMD EPYC), summing to 20 s.", "HSE06+SOC single point with band energies, 5 runs (14 atoms, 3×3×3 k-mesh, light settings): from 68 s to 1.7 min (both of those: bands at 12 k-points) on 16 vCPUs (AMD EPYC), summing to 7.1 min.", "HSE06+SOC single point with band energies, 4 runs (14 atoms, 3×3×3 k-mesh, light settings): from 2.4 min (bands at 3 k-points) to 13 min (bands at 83 k-points) on 16 vCPUs (Intel Xeon), summing to 34 min.", "BoltzTraP2, band interpolation and Boltzmann transport, 2 runs (14 atoms, 14 bands): 26 s (138 irreducible k-points) and 31 s (174 irreducible k-points) on 4 vCPUs (AMD EPYC).", "BoltzTraP2, band interpolation and search for valleys (14 atoms, 14 bands, 138 irreducible k-points): 3 s on 4 vCPUs (AMD EPYC).", "Together these used 12 vCPU-hours."]}}